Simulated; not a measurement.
{"formula": "CrRh4CuGa2", "space_group": "P4/mmm", "property": "magnetic ground state among collinear orders", "method": {"name": "r²SCAN", "program": "dft", "known_error": "On metals of V to Ni other than oxides and halides in our tests, it told rightly whether a magnet has a net moment or is an antiferromagnet in 82 of 96, made strong magnets' net moments 14% too large on average, and gave moments to 13 of 22 that have no magnetic order. Its competing phases and elements may have used any of our builds. Put on one zero, their energies agreed within 0.13 meV per atom in nine of ten, but about one magnetic run in fifty ended in another state."}, "notes": ["The moments are spins alone, and a site's is that within a sphere whose radius is about 0.4 of its atom's shortest bond.", "Plain r²SCAN's moments in the antiferromagnetic metals that we tested were about right where the measured ones are large, but 1 to 2 μB too high where those are about 2 μB or less. Plain r²SCAN also gives moments, small or large, to many metals that have no magnetic order."], "caution": "Some of these results are doubtful; see the notes after them.", "structure": {"cell": {"a": 4.205, "c": 6.003}, "sites": [["Cr", "1a", 0, 0, 0], ["Rh", "4i", 0, 0.5, 0.2491], ["Cu", "1d", 0.5, 0.5, 0.5], ["Ga", "1b", 0, 0, 0.5], ["Ga", "1c", 0.5, 0.5, 0]], "relaxed_in": "r²SCAN", "starting_structure": "a calculated one from the Open Quantum Materials Database"}, "values": {"magnetic_order": "antiferromagnetic", "kind_of_order_is_decided_in_this_method": true, "net_moment_μB_per_formula_unit": 0.0, "site_moments_μB": {"Cr": [2.63, -2.63], "Rh": [0.04, -0.04, 0.0]}, "list_of_orders": [{"order": "the ground state's order (spins opposed in half of the Cr–Cr pairs at 4.21 Å and none at 6.00 Å)", "energy_meV_per_magnetic_atom": -30}, {"order": "spins opposed in half of the Cr–Cr pairs at 4.21 Å and all at 6.00 Å", "energy_meV_per_magnetic_atom": -21}, {"order": "spins opposed in all of the Cr–Cr pairs at 4.21 Å and none at 6.00 Å", "energy_meV_per_magnetic_atom": -19.7}, {"order": "spins opposed in none of the Cr–Cr pairs at 4.21 Å and all at 6.00 Å", "energy_meV_per_magnetic_atom": -8.1}, {"order": "parallel spins", "energy_meV_per_magnetic_atom": 0}]}, "ground_state": {"method": "r²SCAN", "program": "dft", "energy_above_hull_meV_per_atom": 0}, "notes_on_the_results": {"notes": ["By their coarse meshes of k-points, the list's energies can be several meV off.", "Spins are opposed in half of the Cr–Cr pairs at 4.21 Å and in all at 5.95 Å. The spins form alternating (100) layers, 4.2 Å apart.", "This is the lowest state found from seven collinear starts. The list's distances and energies, per Cr, are from rougher runs with fewer k-points, on the structure relaxed from parallel spins. With the full k-points, and relaxed only where that promised a gain, this state lies 24 meV per Cr below parallel spins. Relaxing this order promised next to no gain, so its structure is the one to which the parallel start relaxed. The list leaves out further states, from −7.5 up."]}}